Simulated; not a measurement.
{"formula": "BaLa2O4", "space_group": "Pnma", "property": "point defect", "of": {"defect": "La on Ba's site"}, "method": {"name": "r²SCAN supercell at one k-point, searched from several starting structures in PBEsol, relaxed in VASP, given its energies by single points in our DFT code, corrected for its size, and set against HSE06's band edges", "program": "VASP 6.6.1 for the supercells' structures, with our DFT code for their energies, our DFT code for the band edges and the permittivity, and pydefect 0.10.1 for the correction", "known_error": "This sort of defect wasn't checked systematically, but donors' levels deeper than 0.1 eV were 0.4 eV from measured ones on average, and anion vacancies' 0.6 eV; formation energies were 0.5 eV off for Schottky and Frenkel pairs, nearly all in halides, and a like calculation of neutral oxygen vacancies was 0.8 eV off. All those tests but the oxygen vacancies' had VASP's energies for the supercells, and not our DFT code's. The cells weren't relaxed again in our DFT code, which would usually change the energies only slightly."}, "notes": ["Charges from +1 to −1 were calculated, in a supercell of 84 atoms whose images lie 10.7 Å apart. There, at one mean-value k-point, away from Γ, VASP relaxed eight defect structures with PBEsol, and then, with r²SCAN, the best at each charge that the defect held. A relaxation stops, often at its first step in the second functional, once it is predicted to gain under 4 meV more in the first or 8 meV in the second, and that gain is counted. One that runs out of steps may have up to 50 meV left. The size correction (after Kumagai and Oba) uses a static permittivity of 24 to 32 by axis.", "The remaining notes are on the crystal's structure and ground state.", "The gap in r²SCAN is typically 20 to 30% too narrow, by our tests."], "caution": "Some of these results are doubtful; see the notes after them.", "structure": {"cell": {"a": 10.715, "b": 3.703, "c": 12.652}, "sites": [["Ba", "4c", 0.2508, 0.25, 0.1456], ["La", "4c", 0.0733, 0.25, 0.8851], ["La", "4c", 0.0844, 0.25, 0.3886], ["O", "4c", 0.0684, 0.25, 0.5778], ["O", "4c", 0.2852, 0.25, 0.8219], ["O", "4c", 0.3726, 0.25, 0.5164], ["O", "4c", 0.4915, 0.25, 0.2837]], "relaxed_in": "r²SCAN", "starting_structure": "a calculated one from the Materials Project"}, "values": {"host_band_gap_eV": 4.55, "stable_charges": [1, 0], "further_charges_may_be_stable": true, "transition_levels": [{"charges": "+1/0", "above_valence_band_eV": null, "below_conduction_band_eV": null}], "formation_energy_with_fermi_level_at_valence_band_top_eV": {"+1": -3.14, "0": null}, "formation_energy_with_fermi_level_in_mid_gap_eV": -0.87, "growth_for_these_energies": {"favours_the_defect": "most", "chemical_potentials_from_elements_at_0_K_eV": {"La": -0.79, "Ba": 0.0}, "in_equilibrium_with": ["elemental Ba", "solid La₂O₃ from the Materials Project"]}, "opposite_growth": {"chemical_potentials_from_elements_at_0_K_eV": {"La": -7.6, "Ba": -4.42}, "in_equilibrium_with": ["O₂ gas at 1000 K and 1 bar", "solid BaO from the Materials Project"], "adds_to_formation_energy_eV": 2.39}}, "ground_state": {"method": "r²SCAN", "program": "our DFT code", "energy_above_hull_meV_per_atom": 0, "magnetic_order": "none"}, "notes_on_the_results": {"notes": ["Aligned by the mean electrostatic potential, HSE06's valence-band top lies 0.72 eV below r²SCAN's, and its conduction-band bottom 0.25 eV above r²SCAN's, whose gap is 3.58 eV with the supercell's settings. Unless it is said below, a deep level stays put while those edges move, so its depth changes by that edge's shift.", "The formation energies and levels are from single points in our DFT code with r²SCAN, at the same k-point, on the structures that VASP relaxed: the perfect cell's and the defect's at a charge of +1. The elements' energies are our DFT code's too, as the chemical potentials are. The structures, the spins, the orbitals that decide which states count, the trapped electron's binding and the band masses are VASP's. So are r²SCAN's own gap and band edges above.", "The level (+1/0) isn't settled: at a charge of 0, the search for a trapped electron found only one that has at most a quarter of its orbital on any one atom, and whose depth this method can't give. It isn't known whether the defect can turn negative.", "At a charge of +1, it has 7 O at 2.42 to 2.86 Å, where Ba had 8 O at 2.80 to 3.12 Å (of which 1 O is now 3.43 Å away).", "Where La has a partly filled d or f shell, its levels are less sure, since r²SCAN misplaces such a shell. Much of the conduction-band bottom lies on La, whose 4f levels r²SCAN misplaces, so the defect's levels are less sure than usual. At a charge of −1 the extra electrons spread widely from each of the search's usual starting structures that settled in PBEsol, whose conduction band lies too low. So four distorted starting structures were relaxed again at a k-point where that band lies 0.54 eV higher. None gave a settled structure with those electrons localised in the gap. A DX centre isn't ruled out.", "These further numbers aren't settled. At a charge of 0 the search for a trapped electron found one that is bound by 0.19 eV, but only 19% of it lies on its leading atom. The distortion that traps the electron costs 0.65 eV, so that its light would peak at 3.71 eV.", "These numbers aren't settled, and are only for information. With the Fermi level at the valence-band top, the formation energy came out at 1.39 eV or less at a charge of 0. A bound isn't a run's energy, but that of the next charge with a weakly bound carrier added.", "O₂ is taken as no richer than at 1000 K and 1 bar, and all else is at 0 K. With the Fermi level less than 3.14 eV above the valence-band top its energy is below zero, so it would form until it had pushed the Fermi level back.", "Only the nearest neighbours are listed, so longer bonds may be left out. HSE06 often makes so wide a gap too narrow, by a few tenths of an eV or, in the widest, by over 2 eV, so levels may lie further from one edge or both than is given, and one just inside the true gap may be missed. The edges' error also passes into the formation energies of charged states, and of those with a shallow or localised carrier.", "The remaining notes are on the crystal's structure and ground state.", "Learned potentials relaxed some other structures of this formula and put them higher, and DFT didn't calculate them, so one may still be lower."]}, "run_times": {"this_property": ["Our DFT code, r²SCAN single point, 3 runs: from 20 s (84 atoms, 1 k-point) to 56 s (84 atoms, 1 k-point, charged cell) on 4 vCPUs, summing to 1.8 min.", "Our DFT code, HSE06 single point with band energies (28 atoms, 12 k-points, bands at 2 k-points): 4.3 min on 16 vCPUs (AMD EPYC).", "Our DFT code, r²SCAN single point with band energies (28 atoms, 48 k-points, bands at 4 k-points): 13 s on 16 vCPUs (AMD EPYC).", "Our DFT code, r²SCAN DFPT Γ-point phonons, permittivity and Born charges with their ground state (28 atoms, 20 k-points, further k-points of its own for the field's response): 88 s on 16 vCPUs (AMD EPYC).", "pydefect, finite-size charge corrections, 13 runs: 2 to 4 s each on 4 vCPUs, summing to 33 s.", "Its runs, timed or not, include those on the perfect crystal, and any on an element, but not those behind its hull of competing phases."]}}